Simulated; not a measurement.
{"formula": "K6Po2Se", "space_group": "Immm", "property": "relaxed structure and formation energy", "method": {"name": "r²SCAN+rVV10", "program": "our DFT code", "known_error": "On compounds with a large volume per atom in our tests, it missed measured formation enthalpies by 0.06 eV per atom and volumes by 1.7% on average."}, "notes": ["A learned potential took the relaxation's first steps, and DFT finished it. No distortion of lower symmetry was looked for, except any that an order of spins or orbitals brings, so the crystal may be unstable against one.", "The values with spin–orbit coupling rest on a further run, with no atom moved. All the others leave it out. In our tests on six compounds, our DFT code and VASP differed by 0.01 eV per atom on average in the coupling's effect on the formation energy.", "The hull is built from a list of measured and predicted phases of these elements, in the same method. Most of those were relaxed by a learned potential and then loosely by DFT, which in a few left the potential's cell as it was.", "Without spin–orbit coupling, which lowers free atoms of Tl, Pb, Bi and Po, the cohesive energy is too high.", "The density takes Po's mass number as 209.", "A label such as K1 counts that element's sites, in the structure's order.", "Our list of phases has no other structure of this formula, so none was compared.", "Nearly all the compounds of Po from which the hull is built are copies of like elements' compounds, so a missing competing phase is likelier than usual.", "Polonium has no stable isotope, so this crystal is radioactive.", "Without spin–orbit coupling, the gap in r²SCAN+rVV10 of a compound of Pb, Bi or Po can be far wider than the real one, as it is in PbTe and Bi₂Te₃.", "With spin–orbit coupling a gap in r²SCAN+rVV10 is usually too narrow, so it needn't be nearer the real one than the gap without."], "values": {"formation_energy_eV_per_atom": -1.131, "energy_above_hull_meV_per_atom": 13, "cohesive_energy_eV_per_atom": 2.59, "band_gap_eV": 2.0, "gap_is_direct": false, "least_direct_gap_eV": 2.02, "density_g_per_cm3": 3.08, "volume_Å3_per_atom": 43.78, "magnetic_order": "none", "formation_energy_with_spin_orbit_eV_per_atom": -1.085, "band_gap_with_spin_orbit_eV": 1.47, "least_direct_gap_with_spin_orbit_eV": 1.55, "dimensions_of_bonding": 3, "is_polar": false, "nearest_neighbours_Å": {"K–Se": 3.34, "K–Po": 3.55}, "neighbours": {"K1": "2 Se at 3.41 Å and 2 Po at 3.56 Å", "K2": "1 Se at 3.34 Å and 3 Po (2 at 3.55 and 1 at 3.58 Å)", "Po": "8 K (4 at 3.55, 2 at 3.56 and 2 at 3.58 Å) [cube]", "Se": "8 K (4 at 3.34 and 4 at 3.41 Å) [SeK₈ cube]"}, "shortest_distances_of_other_pairs_Å": {"K–K": 3.73}, "lowest_mixture_of_other_formulas": [{"formula": "K2Po", "space_group": "Pnma", "share_of_atoms": 0.667, "formation_energy_eV_per_atom": -1.07, "structure_is_by_analogy": true}, {"formula": "K2Se", "space_group": "Fm-3m", "share_of_atoms": 0.333, "formation_energy_eV_per_atom": -1.292, "structure_is_from": "the Materials Project"}], "energy_above_that_mixture_meV_per_atom": 13}, "structure": {"cell": {"a": 5.705, "b": 8.096, "c": 17.062}, "sites": [["K", "4g", 0, 0.2694, 0], ["K", "8l", 0, 0.2403, 0.3409], ["Po", "4i", 0, 0, 0.165], ["Se", "2c", 0.5, 0.5, 0]], "relaxed_in": "r²SCAN+rVV10", "before_relaxation": {"source": "a guess, made by putting other elements into another crystal's structure, with its cell estimated from like compounds, by learned potentials and a fit to DFT's volumes", "space_group": "Immm", "cell": {"a": 5.714, "b": 8.102, "c": 17.111}, "sites": [["K", "4g", 0, 0.2655, 0], ["K", "8l", 0, 0.2417, 0.3397], ["Po", "4i", 0, 0, 0.164], ["Se", "2c", 0.5, 0.5, 0]]}}, "notes_on_the_results": {"notes": ["The formation energy is relative to bcc K, simple cubic Po and trigonal Se.", "The relaxed crystal is itself among the listed phases, one built by analogy with a form of K₆Te₂Se.", "No moments survive from a start with parallel spins.", "The band gap is indirect, from the zone-boundary point k = (0, 0, 1) to Γ. The least direct gap lies at Γ. Here k is in the reciprocal axes of the conventional cell."]}, "run_times": {"relaxation_and_ground_state": ["The learned potential PET-MAD, first guess at the structure, which DFT may not use (9 atoms): 13 s on 4 vCPUs (Intel Xeon).", "Our DFT code, r²SCAN+rVV10 single point, 2 runs (9 atoms): 21 s (16 k-points) and 60 s (24 k-points, spin-polarised) on 4 vCPUs (Intel Xeon).", "Our DFT code, r²SCAN+rVV10 relaxation (9 atoms, 24 k-points, 10 steps): 3.8 min on 4 vCPUs (Intel Xeon).", "Our DFT code, r²SCAN+rVV10 relaxation (9 atoms, 120 k-points, 2 steps): 19 s on 16 vCPUs (Intel Xeon).", "Our DFT code, r²SCAN+rVV10 single point with band energies (9 atoms, 24 k-points, bands at 58 k-points): 15 s on 16 vCPUs (Intel Xeon).", "Our DFT code, r²SCAN+rVV10 single point with band energies (9 atoms, 24 k-points, bands at 15 k-points): 33 s on 4 vCPUs (Intel Xeon).", "Our DFT code, r²SCAN+rVV10+SOC single point with band energies, 2 runs (9 atoms, 16 k-points): 33 s (bands at 10 k-points) and 2.6 min (with a search for the band edges over many further k-points) on 16 vCPUs (Intel Xeon).", "Together these used 83 vCPU-minutes."]}}